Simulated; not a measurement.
{"formula": "Pt2Ag2Au3", "space_group": "C2/m", "property": "electric field gradients and quadrupole couplings", "method": {"name": "r²SCAN", "program": "dft", "known_error": "These runs use's own PAW data, which differ from the ground state's."}, "notes": ["The gradients are for atoms at rest. Vzz is the tensor's principal value of largest size. A coupling is the size of eQVzz/h, for the isotope's tabulated quadrupole moment Q (Stone, IAEA, INDC(NDS)-0833, 2021). A site's number counts its element's sites in the structure's order.", "Spin–orbit coupling is left out, which can move the gradients at and beside Pt and Au. In our tests it moved some heavy elements' by next to nothing, and Bi's in Bi₂Se₃ by over half.", "We haven't compared a gradient at Pt with measurement, so the known error doesn't cover it."], "caution": "Some of these results are doubtful; see the notes after them.", "values": {"sites": {"Pt": {"Vzz_1e21_V_per_m2": 1.28, "asymmetry": 0.37}, "Ag": {"Vzz_1e21_V_per_m2": -3.03, "asymmetry": 0.73}, "Au1": {"Vzz_1e21_V_per_m2": -9.98, "asymmetry": 0.91, "Vzz_axis": "at 34° to its shortest bond (to Pt)", "isotope": "197Au", "quadrupole_coupling_size_MHz": 132, "highest_NQR_line_MHz": 74.6}, "Au2": {"Vzz_1e21_V_per_m2": 6.05, "asymmetry": 0.02, "Vzz_axis": "at 42° to its shortest bond (to Ag)", "isotope": "197Au", "quadrupole_coupling_size_MHz": 80.0, "highest_NQR_line_MHz": 40.0}}}, "structure": {"cell": {"a": 9.634, "b": 2.84, "c": 8.607, "beta": 95.96}, "sites": [["Pt", "4i", 0.287, 0, 0.1349], ["Ag", "4i", 0.423, 0, 0.7132], ["Au", "2a", 0, 0, 0], ["Au", "4i", 0.1421, 0, 0.5822]], "relaxed_in": "r²SCAN", "starting_structure": "a calculated one from the Alexandria database"}, "ground_state": {"method": "r²SCAN", "program": "dft", "energy_above_hull_meV_per_atom": 13, "magnetic_order": "none"}, "notes_on_the_results": {"notes": ["By Löwdin's projections in the DFT code, Au1's d orbitals hold 9.75 electrons, and dxy + dx²−y² − (dxz + dyz)/2 − dz² is +0.03, with z along the axis of Vzz; Au2's d orbitals hold 9.77 electrons, and dxy + dx²−y² − (dxz + dyz)/2 − dz² is −0.02, with z along the axis of Vzz. These counts move charge from anions to cations, so they compare only between sites with like neighbours, and to about 0.03 electron. A positive imbalance makes Vzz more positive, but uneven p orbitals, which aren't counted, often outweigh it.", "The gradient at Pt is what is left of large parts that cancel.", "The gradient at Au1 and Au2 is less sure than the known error says. Those of linear gold(I) were 11 to 38% too small, and those of square-planar gold(III) up to 1.9 mm/s off, most of all where the measured one is near zero.", "At Pt and Ag, a coarser mesh of k-points may change the gradient by up to a quarter, or by 0.04 × 10²¹ V/m² where it is small.", "Where the asymmetry is near 1, Vzz's sign and axis say little."]}, "run_times": {"this_property": ["r²SCAN single point with electric field gradients (7 atoms, 3,600 k-points): 37 s on 16 vCPUs (Intel Xeon).", "r²SCAN single point with electric field gradients on a coarser k-mesh as a check (7 atoms, 1,800 k-points): 2.0 min on 4 vCPUs (Intel Xeon).", "r²SCAN single point (7 atoms, 750 k-points): 40 s on 4 vCPUs (AMD EPYC).", "Together these used 20 vCPU-minutes."]}}